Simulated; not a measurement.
{"formula": "NSe2", "space_group": "P1", "property": "large polarons", "method": {"name": "r²SCAN+rVV10, by Fröhlich's model and Feynman's solution of it, from the band masses, the Born charges and the vibrations at Γ, with the response to a field in r²SCAN", "program": "dft", "known_error": "In our tests on six simple semiconductors and halides, the electrons' coupling lay within 20% of the value that follows from measurements in five (listed by Devreese, arXiv:cond-mat/0004497) and was half of it in CuCl (whose measured phonon we took from memory), and holes, edges of d or f bands and compounds of Pb, Bi or Po weren't tested."}, "notes": ["Spin–orbit coupling is left out. Where an edge is made of the levels of Se, other than s levels, it can change that carrier's mass severalfold, and the other values change with the mass.", "Masses are in electron masses, at the polar phonons' energy from each band edge, and α is the Fröhlich coupling. The model leaves out short-range forces, which can trap a carrier whatever its α.", "Here k is in the reciprocal vectors of the cell that is given.", "The remaining notes are on the crystal's structure and ground state.", "The gap in r²SCAN+rVV10 is typically 20 to 30% too narrow, by our tests."], "caution": "Some of these results are doubtful; see the notes after them.", "structure": {"cell": {"a": 4.513, "b": 5.789, "c": 7.069, "alpha": 68.32, "beta": 78.97, "gamma": 90.04}, "sites": [["N", "1a", 0, 0, 0], ["N", "1a", 0.2155, 0.1086, 0.9667], ["Se", "1a", 0.3373, 0.0648, 0.4414], ["Se", "1a", 0.5075, 0.734, 0.6882], ["Se", "1a", 0.6919, 0.4179, 0.2838], ["Se", "1a", 0.8654, 0.5264, 0.5298]], "relaxed_in": "r²SCAN+rVV10", "starting_structure": "a calculated one from the Open Quantum Materials Database"}, "values": {"electron_frohlich_coupling": null, "electron_polaron_binding_meV": null, "electron_polaron_mass_m_e": null, "hole_frohlich_coupling": null, "hole_polaron_binding_meV": null, "hole_polaron_mass_m_e": null, "mean_longitudinal_polar_phonon_meV": null}, "ground_state": {"method": "r²SCAN+rVV10", "program": "dft", "energy_above_hull_meV_per_atom": 62, "magnetic_order": "none"}, "notes_on_the_results": {"notes": ["A polar vibration is so soft that the coupling depends on small errors in the forces. The lowest polar one lies at 41 cm⁻¹, and its kinetic energy is 92% N. Adding (2.5 meV)² to the square of each vibration's energy changes the coupling by more than our limit of 8%.", "ε∞ is 5.18 and ε₀ is 5.36, and 1/ε∞ − 1/ε₀, as a mean over directions, is 0.00681. The longitudinal polar modes that screen most lie between 6 and 15 meV. Of all this, only ε∞ counts as a value.", "Electrons, at a point near k = (0, 0, 0.39): the conductivity mass is 0.65, and α uses ⟨√m⟩² = 0.89. Summed over the polar modes, α is 0.23, and with a mean phonon of 12 meV the length √(ħ/2mω) is 19.2 Å. The polaron is bound by 2.7 meV, and its mass is 0.69. With the band's anisotropy, the coupling is taken to add to the polaron's mass as α = 0.31 would in a round band. By direction and band, the masses run from about 0.43 to 13 or more, so one mass stands for them only roughly. None of these numbers for the electrons counts as a value, since they rest on that soft vibration.", "Holes, at the zone-boundary point k = (0, 0, 0.5): the conductivity mass is 0.75, and α uses ⟨√m⟩² = 0.95. Summed over the polar modes, α is 0.24, and with a mean phonon of 12 meV the length √(ħ/2mω) is 18.3 Å. The polaron is bound by 2.9 meV, and its mass is 0.79. With the band's anisotropy, the coupling is taken to add to the polaron's mass as α = 0.30 would in a round band. By direction and band, the masses run from about 0.34 to 3.1 or more, so one mass stands for them only roughly. None of these numbers for the holes counts as a value, since they rest on that soft vibration.", "With so narrow a calculated gap, ε∞ and a light band's mass can be far off, and the polarons' values with them.", "The remaining notes are on the crystal's structure and ground state.", "The crystal's relaxation moved far from the starting structure."]}, "run_times": {"this_property": ["r²SCAN+rVV10 finite-difference Γ-point phonons with their ground state (6 atoms, 144 k-points): 3.4 min on 16 vCPUs (Intel Xeon).", "r²SCAN DFPT permittivity and Born charges with their ground state (6 atoms, 144 k-points, further k-points of its own for the field's response): 61 s on 16 vCPUs (AMD EPYC).", "r²SCAN+rVV10 single point with band energies, 2 runs (6 atoms, 60 k-points): 7 s (bands at 393 k-points) and 8 s (bands at 189 k-points) on 16 vCPUs (AMD EPYC).", "r²SCAN+rVV10 single point with band energies (6 atoms, 60 k-points, bands at 1 k-point): 5 s on 4 vCPUs (AMD EPYC).", "Together these used 75 vCPU-minutes."]}}